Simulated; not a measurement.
{"formula": "HfTa3N6", "space_group": "P2_1/m", "property": "band gap", "method": {"name": "HSE06, without phonons or spin–orbit coupling, but for the values that name the coupling", "program": "dft", "known_error": "In our tests HSE06 closed several narrow gaps, of up to 0.3 eV, and an optical one of 0.75 eV. A zero can also be false where the real crystal has a lower symmetry."}, "notes": ["The calculation keeps the crystal's symmetry, so it could miss a gap that needs orbitals or charges to order, or atoms to pair."], "values": {"band_gap_eV": 0.0, "band_gap_with_spin_orbit_eV": 0.0}, "structure": {"cell": {"a": 8.54, "b": 3.076, "c": 8.709, "beta": 107.98}, "sites": [["Hf", "2e", 0.0503, 0.25, 0.1915], ["Ta", "2e", 0.1679, 0.25, 0.5817], ["Ta", "2e", 0.4325, 0.25, 0.326], ["Ta", "2e", 0.685, 0.25, 0.0159], ["N", "2e", 0.1241, 0.25, 0.9635], ["N", "2e", 0.3986, 0.25, 0.5633], ["N", "2e", 0.474, 0.25, 0.1098], ["N", "2e", 0.7342, 0.25, 0.7685], ["N", "2e", 0.8006, 0.25, 0.2555], ["N", "2e", 0.921, 0.25, 0.5921]], "relaxed_in": "r²SCAN", "starting_structure": "a calculated one from the Alexandria database"}, "ground_state": {"method": "r²SCAN", "program": "dft", "energy_above_hull_meV_per_atom": 44, "band_gap_eV": 0.0, "band_gap_with_spin_orbit_eV": 0.0, "magnetic_order": "none"}, "notes_on_the_results": {"notes": ["When HSE06 is made self-consistent with spin–orbit coupling, there is still no gap."]}, "run_times": {"this_property": ["HSE06 single point with band energies (20 atoms, 72 k-points, bands at 8 k-points): 3.7 min on 16 vCPUs (AMD EPYC).", "HSE06 single point (20 atoms, 72 k-points): 64 s on 16 vCPUs (AMD EPYC).", "r²SCAN+SOC single point with band energies (20 atoms, 120 k-points, with a search for the band edges over many further k-points): 48 s on 16 vCPUs (AMD EPYC).", "HSE06+SOC single point with band energies (20 atoms, 72 k-points, bands at 3 k-points): 19 min on 32 vCPUs (AMD EPYC).", "Together these used 12 vCPU-hours."]}}